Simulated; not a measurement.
{"formula": "YIr2Al4", "space_group": "Pnma", "property": "plasma frequency and Fermi velocity", "method": {"name": "r²SCAN", "program": "The DFT code and BoltzTraP2 26.3.1", "known_error": "In our tests on 28 metals, its plasma frequencies missed the measured ones by 13% in the median and were mostly too high, most of all in the magnets Fe and FeSn, at 1.7 and 2.6 times the measured."}, "notes": ["BoltzTraP2 interpolated the bands from 1425 irreducible k-points. The sums over the Fermi surface are at 300 K, without spin–orbit coupling. The plasma frequency is Drude's, unscreened. All electrons are taken to have one mean free path λ, which isn't calculated. Correlations that make electrons heavier are left out."], "values": {"plasma_frequency_eV": 3.41, "rms_fermi_velocity_1e5_m_per_s": 3.89, "resistivity_times_mean_free_path_1e-16_ohm_m2": 18.1, "lowest_plasma_frequency_eV": 2.4, "highest_plasma_frequency_eV": 4.66, "resistivity_times_mean_free_path_along_best_axis_1e-16_ohm_m2": 10.6, "resistivity_times_mean_free_path_along_worst_axis_1e-16_ohm_m2": 31.0}, "structure": {"cell": {"a": 17.116, "b": 4.254, "c": 6.573}, "sites": [["Y", "4c", 0.1407, 0.25, 0.0251], ["Ir", "4c", 0.2141, 0.25, 0.5421], ["Ir", "4c", 0.4627, 0.25, 0.7443], ["Al", "4c", 0.0691, 0.25, 0.4927], ["Al", "4c", 0.3022, 0.25, 0.24], ["Al", "4c", 0.3146, 0.25, 0.8367], ["Al", "4c", 0.4679, 0.25, 0.3529]], "relaxed_in": "r²SCAN", "starting_structure": "a calculated one from the Alexandria database"}, "ground_state": {"method": "r²SCAN", "program": "dft", "energy_above_hull_meV_per_atom": 108, "magnetic_order": "none"}, "notes_on_the_results": {"notes": ["The plasma frequency is 4.66 eV along b, 2.70 along c and 2.40 along a, with a root mean square of 3.41. On their own k-mesh, these sums have 0.50 states per eV and atom at the Fermi level.", "The resistivity times λ is 10.6 × 10⁻¹⁶ Ω m² along b, 25.6 along c and 31.0 along a, with a harmonic mean of 18.1."]}, "run_times": {"this_property": ["r²SCAN single point with band energies, 11 runs (28 atoms, 100 k-points): from 22 s (bands at 90 k-points) to 92 s (bands at 475 k-points) on 16 vCPUs (Intel Xeon), summing to 11 min.", "BoltzTraP2, band interpolation and Boltzmann transport, 5 runs (28 atoms, 20 bands): from 3 s (90 irreducible k-points) to 14 s (1,425 irreducible k-points) on 4 vCPUs (Intel Xeon), summing to 32 s.", "Together these used 3.1 vCPU-hours."]}}